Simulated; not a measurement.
{"formula": "WMoNi4", "space_group": "Pmmm", "property": "Bader charges", "method": {"name": "r²SCAN, with Bader's analysis of the density", "program": "our DFT code", "known_error": "In our tests on over 100 crystals, our DFT code's and VASP's mean charges of an element differed by 0.01 e in the median, and by about 0.3 e at most, in perchlorates, where our DFT code's match a calculation with all the electrons."}, "notes": ["A Bader charge is not an oxidation state: in a salt it's usually smaller, and in an alloy it also counts how the atoms share the space.", "Our own script averages the atoms' charges, and gives any maximum of the density on a bond between two like atoms of a non-metal or metalloid to those atoms.", "Electrons between the atoms, as in an electride, count as an atom's unless the density has a maximum there.", "The values leave out spin–orbit coupling."], "structure": {"cell": {"a": 2.617, "b": 3.617, "c": 7.648}, "sites": [["W", "1a", 0, 0, 0], ["Mo", "1h", 0.5, 0.5, 0.5], ["Ni", "2q", 0, 0, 0.3304], ["Ni", "2t", 0.5, 0.5, 0.169]], "relaxed_in": "r²SCAN", "starting_structure": "a calculated one from the Alexandria database"}, "values": {"mean_charges_e": {"W": 0.64, "Mo": 0.61, "Ni": -0.31}, "mean_basin_volumes_Å3": {"W": 13.8, "Mo": 13.3, "Ni": 11.3}}, "ground_state": {"method": "r²SCAN", "program": "our DFT code", "energy_above_hull_meV_per_atom": 19, "magnetic_order": "none"}, "run_times": {"this_property": ["Our DFT code, r²SCAN single point with Bader charges (6 atoms, 1,260 k-points): 34 s on 4 vCPUs (AMD EPYC)."]}}